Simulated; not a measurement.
{"material": "perovskite SrZrO₃ with 1 Si for Zr in 8 formula units, stress-free", "wanted": "its permittivity, soft modes and gap, as a capacitor's dielectric", "series": ["perovskite SrMO₃ with 1 Si for M in 8 formula units, stress-free: M changes", "perovskite AZrO₃ with 1 Si for Zr in 8 formula units, stress-free: A changes", "perovskite SrZrO₃ with 1 M for Zr in 8 formula units, stress-free: M changes"], "method": "Plane-wave PAW DFT in VASP 6.6.1 (a patched build, r10), at 0 K and without spin, in a neutral periodic cell, Sr₈Zr₇SiO₂₄. It has a cutoff of 600 eV, mostly the GW potentials, a correction for Pulay stress, and 8 k-points, moved a quarter of a step off Γ. The learned potential PET-MAD searched for distortions from 34 shaken starts, and PBEsol relaxed its lowest minimum. Each functional relaxed the atoms and the lattice itself, and went on downhill wherever a vibration at Γ was unstable, alone or with a strain, whose stiffness was taken from the learned potential. So only distortions with this cell's period were tried. Force constants are by central differences: along all 117 directions in PBEsol, and along the soft and polar ones (19 in r²SCAN+rVV10 and 19 in the LDA) in the others, with PBEsol's between the rest. Optical permittivities and Born charges are by perturbation theory, which VASP doesn't have for meta-GGAs. So each permittivity that is labelled r²SCAN+rVV10 has that functional's structure and forces, but PBEsol's optical part and Born charges on that structure. For fields of 1 MV/cm, the atoms are relaxed at fixed strain under the field's forces on their zero-field Born charges, with the symmetry that the field leaves. Gaps are on a finer mesh through Γ. A hybrid's is for the r²SCAN+rVV10 structure, as PBEsol's gap there plus the hybrid's change from it on a coarse mesh. The dielectric-dependent hybrid is PBE0 with its share of exact exchange set to 1 over PBEsol's mean optical permittivity there.", "definitions": "Permittivities are relative and at fixed strain, for one domain with classical ions at 0 K, and have no part from moving walls, hopping defects or carriers. a, b and c are the conventional axes of the ideal perovskite structure, as this cell deforms them. Where it shears them, values along a, b and c are along the three perpendicular directions that lie nearest to them. A mean is a third of the trace. A numerical range is for every force constant being 0.1 eV/Å² stiffer or softer, and a permittivity is given as over a value where a direction that carries a dipole is too flat to resolve. The permittivity between two fields is the change in electric displacement over the change in field, each applied to the relaxed cell. An axis's soft mode is the lowest transverse vibration that gives at least a tenth of the ions' permittivity along it, or else the one that gives most. Where several give about a tenth, a slight change in the forces can change which that is. A negative frequency is an imaginary one. A polar distortion is one that allows a polarisation which the ions on their ideal sites wouldn't, and may be only a dopant's off-centring. Shifts are from the nearest ideal sites, less the anions' mean shift. Their polarisation has no part from the electrons, and includes that of the atoms that move around a dopant or vacancy, which isn't ferroelectricity. Space groups hold within 0.012 Å, and coordinations are Hoppe's effective ones. A cell's framework is the bonds of the cations on Zr's sites, up to 1.3 times each one's mean length. The cell counts as its phase while it keeps most of the ideal framework's bonds, gains few others, and keeps roughly its shape, so it may be tilted, distorted, or rebuilt around a dopant.", "known_errors": ["Against measurements, where the first method is judged by marks that were set beforehand. In these checks alone, a cell with any polar distortion counts as having a 1/ε of 0, since none of the measured crystals is ferroelectric.", "1/ε of zirconates, hafnates, scandates and like perovskites at room temperature, in r²SCAN+rVV10, PBEsol and the LDA: 22 values are off by a mean 10%, 13% and 11%, or with signs −2.5%, −8% and −2.3% (mark 20%). That passes.", "1/ε between undoped oxides or their axes, in r²SCAN+rVV10, PBEsol and the LDA: 20 changes are off by 23%, 24% and 26% of their mean size (mark 50%); the sign is right in 20, 20 and 20 of 20 (mark 80%). That passes. Scored again afterwards, with each polar cell's own permittivity: 20 changes are off by 24%, 26% and 26% of their mean size; the sign is right in 20, 19 and 20 of 20.", "1/ε with doping or alloying, in rutile, perovskites and MgO, where Al in rutile has only a sign, in r²SCAN+rVV10, PBEsol and the LDA: 7 changes are off by 132%, 122% and 136% of their mean size (mark 50%); the sign is right in 8, 5 and 7 of 10 (mark 80%). That misses. Scored again afterwards, with each polar cell's own permittivity: 7 changes are off by 62%, 72% and 63% of their mean size; the sign is right in 8, 6 and 7 of 10.", "The permittivity in a field has no check against measurements for such oxides.", "Undoped oxides' soft modes at room temperature, in r²SCAN+rVV10, PBEsol and the LDA: 11 values are off by a mean 17%, 27% and 15%, or with signs −14%, −27% and −9% (mark 15%). That misses.", "Undoped oxides' lattice constants at room temperature, in r²SCAN+rVV10, PBEsol and the LDA: 12 values are off by a mean 0.2%, 0.3% and 1.2%, or with signs −0.2%, −0.3% and −1.2% (mark 0.5%). That passes.", "Undoped oxides' optical permittivity, which for the first method is PBEsol's on its structure, in r²SCAN+rVV10, PBEsol and the LDA: 7 values are off by a mean 15%, 16% and 15%, or with signs 15%, 16% and 15% (mark 10%). That misses.", "Undoped oxides' gaps, mostly optical ones, in HSE06, the dielectric-dependent hybrid, r²SCAN+rVV10, PBEsol and the LDA: 18 values are off by a mean 8%, 6%, 29%, 42% and 40%, or with signs −2.6%, 3.0%, −29%, −42% and −40% (mark 10%); 11 changes are off by 38%, 20%, 38%, 48% and 43% of their mean size (mark 50%); the sign is right in 10, 11, 10, 9 and 10 of 11 (mark 80%). That passes.", "A ferroelectric cell's permittivity is that of one frozen domain. So a dopant or strain that makes it more polar can lower it here, and yet raise it at room temperature, by bringing the Curie point nearer. No such permittivity has a check against measurements.", "A finer k-mesh moved a soft mode's force constant by up to 0.1 eV/Å² in rutile, anatase and SrTiO₃, which is about 3% of a permittivity of 100, and 30% of one of 1,000. Equivalent axes can differ by as much. Four cases were repeated whole on finer meshes, which moved their gaps by under 1%.", "In the first 63 repeats in Quantum ESPRESSO, with other potentials, PBEsol's 1/ε differed by a median 3%. Soft crystals differed more: KTaO₃'s permittivity was about 330 here and 2,500 there, and BaO's 109 and 75.", "A doped cell is one arrangement, and not an average over them. So the arrangement, and the cell's shape, can decide the sign of a change, and of a trend with the share.", "The learned potential slightly favours polar forms. Of the first 135 cells that were searched again from another seed, two ended lower, by 1 and 4 meV per formula unit. "], "static_permittivity_along_a_b_c": {"r²SCAN+rVV10": [44.9, 44.9, 44.9], "LDA": [44.9, 44.9, 44.9]}, "mean_static_permittivity": {"r²SCAN+rVV10": 44.9, "LDA": 44.9}, "principal_static_permittivities": {"r²SCAN+rVV10": [35.5, 35.5, 63.7], "LDA": [32.1, 32.1, 70.4]}, "optical_permittivity_along_a_b_c": {"LDA": [4.62, 4.62, 4.62]}, "its_share_of_the_ions'_permittivity": {"r²SCAN+rVV10": [0.19, 0.19, 0.19], "LDA": [0.17, 0.17, 0.17]}, "gap_eV": {"r²SCAN+rVV10": 4.07, "LDA": 3.59, "HSE06": 5.13, "dielectric-dependent hybrid": 5.57}, "dielectric-dependent_hybrid's_share_of_exact_exchange": 0.216, "space_group": {"r²SCAN+rVV10": "R-3", "PBEsol": "R-3", "LDA": "R-3"}, "a_b_c_A": {"r²SCAN+rVV10": [4.047, 4.047, 4.047], "LDA": [4.004, 4.004, 4.004]}, "angles_deg": {"r²SCAN+rVV10": [89.9, 90.1, 89.9], "LDA": [89.9, 90.1, 89.9]}, "volume_per_formula_unit_A3": {"r²SCAN+rVV10": 66.26, "LDA": 64.17}, "mean_polar_shift_of_Zr_along_a_b_c_A": {"r²SCAN+rVV10": [0.0, 0.0, 0.0], "LDA": [0.0, 0.0, 0.0]}, "mean_angle_at_the_anions_that_join_octahedra_deg": {"r²SCAN+rVV10": 160.5, "LDA": 159.2}, "what_explains_them_in_r²SCAN+rVV10": {"by_element": {"Sr": {"mean_bond_A": 2.696, "shortest_bond_A": 2.484, "coordination": 8.7, "largest_shift_A": 0.16}, "Zr": {"mean_bond_A": 2.084, "shortest_bond_A": 2.051, "coordination": 5.9, "largest_shift_A": 0.0}, "Si": {"mean_bond_A": 1.866, "shortest_bond_A": 1.866, "coordination": 6.0, "largest_shift_A": 0.0}, "O": {"largest_shift_A": 0.53}}, "framework's_bonds": {"ideal": 48, "lost": 0, "new": 0}, "valence_edge": {"over_the_mean_potential_at_the_oxygen_cores_eV": 121.83, "elements'_shares": {"O": 0.97}}, "conduction_edge": {"over_the_mean_potential_at_the_oxygen_cores_eV": 125.89, "elements'_shares": {"Zr": 0.81, "Sr": 0.11, "O": 0.08}}}, "changes": {"from": "perovskite SrZrO₃, stress-free", "1000 over the mean static permittivity": {"r²SCAN+rVV10": -6.8, "LDA": -8.2, "methods_agree_on_the_sign": "yes"}, "the permittivity between fields of ±1 MV/cm along the most polarisable axis": {"r²SCAN+rVV10": 8.4, "LDA": 11.1, "methods_agree_on_the_sign": "yes"}, "the gap, in eV": {"r²SCAN+rVV10": -0.23, "LDA": -0.21, "HSE06": -0.22, "dielectric-dependent hybrid": -0.2, "methods_agree_on_the_sign": "yes"}}, "r²SCAN+rVV10_structure": {"cell_A": [[8.093, 0.006, -0.006], [0.006, 8.093, 0.006], [-0.006, 0.006, 8.093]], "fractional_positions": {"Sr": "0.0143 0.0070 0.9885; 0.0115 0.0143 0.5070; 0.0070 0.4885 0.9857; 0.9977 0.5023 0.4977; 0.5023 0.9977 0.0023; 0.4930 0.0115 0.5143; 0.4885 0.4857 0.9930; 0.4857 0.4930 0.5115", "Zr": "0.2500 0.2500 0.2500; 0.2500 0.7500 0.2500; 0.2500 0.7500 0.7500; 0.7500 0.2500 0.2500; 0.7500 0.2500 0.7500; 0.7500 0.7500 0.2500; 0.7500 0.7500 0.7500", "Si": "0.2500 0.2500 0.7500", "O": "0.2451 0.2464 0.9805; 0.0014 0.2987 0.2573; 0.1980 0.0015 0.2522; 0.2549 0.2536 0.5195; 0.0195 0.2451 0.7464; 0.2536 0.0195 0.7451; 0.2987 0.7573 0.9986; 0.0010 0.6988 0.2088; 0.3020 0.4985 0.2478; 0.2013 0.7427 0.5014; 0.0015 0.7522 0.8020; 0.2464 0.4805 0.7549; 0.7522 0.3020 0.9985; 0.4986 0.2013 0.2427; 0.7912 0.0010 0.1988; 0.7478 0.1980 0.5015; 0.4805 0.2549 0.7536; 0.7427 0.0014 0.7987; 0.6988 0.7088 0.9990; 0.4990 0.8012 0.2912; 0.7088 0.4990 0.3012; 0.8012 0.7912 0.5010; 0.4985 0.7478 0.6980; 0.7573 0.4986 0.7013"}}, "run_times": ["a search with the learned potential PET-MAD (40 atoms): 172 s on 16 vCPUs (AMD EPYC).", "PBEsol relaxation in VASP, 2 runs (40 atoms): 160 to 299 s each on 32 vCPUs (Intel Xeon).", "PBEsol forces on displaced atoms in VASP, 3 runs (40 atoms): 1,622 to 1,746 s each on 32 vCPUs (AMD EPYC).", "r²SCAN+rVV10 relaxation in VASP (40 atoms): 722 s on 32 vCPUs (Intel Xeon).", "PBEsol permittivity and Born charges by perturbation theory in VASP, 2 runs (40 atoms): 1,170 to 1,754 s each on 32 vCPUs (Intel Xeon).", "r²SCAN+rVV10 forces on displaced atoms in VASP, 3 runs (40 atoms): 655 to 1,396 s each on 32 vCPUs (AMD EPYC, Intel Xeon).", "r²SCAN+rVV10 relaxation under constant forces in VASP (40 atoms): 1,341 s on 32 vCPUs (Intel Xeon).", "r²SCAN+rVV10 levels on a fine mesh in VASP (40 atoms): 799 s on 32 vCPUs (AMD EPYC).", "PBEsol relaxation under constant forces in VASP (40 atoms): 198 s on 32 vCPUs (Intel Xeon).", "PBEsol levels on a fine mesh in VASP, 2 runs (40 atoms): 583 to 600 s each on 32 vCPUs (AMD EPYC).", "LDA relaxation in VASP (40 atoms): 343 s on 32 vCPUs (Intel Xeon).", "LDA forces on displaced atoms in VASP (40 atoms): 926 s on 32 vCPUs (AMD EPYC).", "LDA permittivity and Born charges by perturbation theory in VASP (40 atoms): 1,407 s on 32 vCPUs (AMD EPYC).", "LDA relaxation under constant forces in VASP (40 atoms): 321 s on 32 vCPUs (AMD EPYC).", "LDA levels on a fine mesh in VASP (40 atoms): 580 s on 32 vCPUs (AMD EPYC).", "HSE06 single point in VASP (40 atoms): 808 s on 32 vCPUs (AMD EPYC).", "dielectric-dependent hybrid single point in VASP (40 atoms): 745 s on 32 vCPUs (AMD EPYC)."]}